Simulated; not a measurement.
{"formula": "OsSbTe", "space_group": "P2_1/c", "property": "Seebeck coefficient against doping and temperature", "of": {"carriers": "electrons"}, "method": {"name": "Boltzmann equation at a constant relaxation time, on r²SCAN's bands with spin–orbit coupling", "program": "The DFT code and BoltzTraP2 26.3.1", "known_error": "In our tests on 18 doped crystals with gaps under 1 eV in r²SCAN, it missed 76 measured coefficients by 24 μV/K in the median, and nine in ten by under 100."}, "notes": ["BoltzTraP2 interpolated the bands from 286 k-points that symmetry leaves distinct, and misses further points near the edges by about 1 meV.", "Each mass is that of one parabolic band with as many electrons and the same conductivity or Seebeck coefficient. Those are of the electrons alone, and count the undoped crystal's own among them.", "The values without an axis are for grains of all orientations side by side. In so low a symmetry the axes are the conductivity's principal ones, which are found anew at each doping and temperature.", "While one sign of carrier conducts, the coefficient depends on how the relaxation time changes with energy, and not on its length. The second set of values has scattering in proportion to the density of states, which in doped crystals missed measurements by more, nearly always falling short, and sometimes had the wrong sign.", "Doping only moves the Fermi level in the static crystal's bands, which is crude at 10²¹ per cm³. Phonon drag and polarons are left out, and whether the crystal can be so doped or so heated isn't calculated."], "caution": "Some of these results are doubtful; see the notes after them.", "values": {"net_doping_per_cm3": [1e+18, 1e+19, 1e+20, 1e+21], "seebeck_coefficient_microvolt_per_K": {"300 K": [-527, -331, -154, -72], "600 K": [-648, -453, -265, -132], "900 K": [-172, -504, -340, -173]}, "seebeck_coefficient_with_scattering_by_density_of_states_microvolt_per_K": {"300 K": [-463, -268, -96, 6], "600 K": [-560, -363, -173, -34], "900 K": [-330, -419, -238, -81]}, "seebeck_coefficient_by_axis_microvolt_per_K": {"best conducting": {"300 K": [-524, -328, -152, -77], "600 K": [-647, -452, -266, -135], "900 K": [-256, -512, -342, -173]}, "second": {"300 K": [-530, -334, -154, -83], "600 K": [-640, -444, -253, -143], "900 K": [-52, -503, -350, -180]}, "third": {"300 K": [-532, -336, -159, -51], "600 K": [-660, -465, -278, -114], "900 K": [-174, -491, -326, -167]}}, "conductivity_over_relaxation_time_1e18_per_ohm_m_s": {"300 K": [0.02, 0.2, 1.9, 13], "600 K": [0.016, 0.16, 1.5, 12], "900 K": [0.039, 0.14, 1.3, 11]}, "conductivity_over_relaxation_time_by_axis_1e18_per_ohm_m_s": {"best conducting": {"300 K": [0.029, 0.29, 2.7, 19], "600 K": [0.023, 0.23, 2.2, 18], "900 K": [0.051, 0.19, 1.8, 16]}, "second": {"300 K": [0.017, 0.17, 1.6, 11], "600 K": [0.014, 0.14, 1.3, 10], "900 K": [0.036, 0.11, 1.0, 9.3]}, "third": {"300 K": [0.015, 0.15, 1.4, 9.3], "600 K": [0.012, 0.12, 1.2, 8.5], "900 K": [0.03, 0.11, 0.99, 7.7]}}, "undoped_seebeck_coefficient_microvolt_per_K": {"600 K": 67, "900 K": 48}, "undoped_seebeck_coefficient_with_scattering_by_density_of_states_microvolt_per_K": {"600 K": -340, "900 K": -190}, "undoped_seebeck_coefficient_by_axis_microvolt_per_K": {"best conducting": {"600 K": -8, "900 K": -50}, "second": {"600 K": 231, "900 K": 176}, "third": {"600 K": 3, "900 K": 42}}, "undoped_conductivity_over_relaxation_time_1e18_per_ohm_m_s": {"600 K": 0.0011, "900 K": 0.037}, "undoped_conductivity_over_relaxation_time_by_axis_1e18_per_ohm_m_s": {"best conducting": {"600 K": 0.0014, "900 K": 0.047}, "second": {"600 K": 0.00096, "900 K": 0.037}, "third": {"600 K": 0.00083, "900 K": 0.029}}, "undoped_carriers_of_each_sign_per_cm3": {"600 K": 3.1e+16, "900 K": 1.4e+18}, "fermi_level_above_the_conduction_band_bottom_eV": {"300 K": [-0.09, -0.03, 0.04, 0.2], "600 K": [-0.25, -0.13, -0.01, 0.16], "900 K": [-0.4, -0.27, -0.09, 0.12]}, "conductivity_mass_in_electron_masses": {"300 K": [1.4, 1.4, 1.5, 2.2], "600 K": [1.7, 1.7, 1.8, 2.3], "900 K": [2.2, 2.2, 2.2, 2.6]}, "seebeck_mass_in_electron_masses": {"300 K": [1.3, 1.3, 1.4, 2.5], "600 K": [1.7, 1.7, 1.8, 2.6], "900 K": [2.1, 2.1, 2.2, 2.5]}, "highest_power_factor_over_relaxation_time_1e10_W_per_m_K2_s": {"300 K": 6.8, "600 K": 21, "900 K": 33}, "doping_at_that_power_factor_per_cm3": {"300 K": 1e+21, "600 K": 1e+21, "900 K": 1e+21}, "seebeck_coefficient_at_that_power_factor_microvolt_per_K": {"300 K": -72, "600 K": -132, "900 K": -173}, "with_a_coefficient_of_at_least_100_microvolt_per_K": {"highest_power_factor_over_relaxation_time_1e10_W_per_m_K2_s": {"300 K": 4.6}, "doping_at_that_power_factor_per_cm3": {"300 K": 2e+20}, "seebeck_coefficient_at_that_power_factor_microvolt_per_K": {"300 K": -116}}, "gap_of_these_bands_eV": 0.92}, "structure": {"cell": {"a": 6.663, "b": 6.564, "c": 6.734, "beta": 113.63}, "sites": [["Os", "4e", 0.2238, 0.0009, 0.2051], ["Sb", "4e", 0.3598, 0.1391, 0.6154], ["Te", "4e", 0.1534, 0.6345, 0.318]], "relaxed_in": "r²SCAN", "starting_structure": "a calculated one from the Materials Project"}, "ground_state": {"method": "r²SCAN", "program": "dft", "energy_above_hull_meV_per_atom": 0, "magnetic_order": "none"}, "notes_on_the_results": {"notes": ["The undoped crystal's own electrons and holes change the coefficient by 10 μV/K or more up to 10¹⁹ per cm³ at 900 K, and the second set's often at heavier doping and lower temperature too. Those values hang on the gap, and on giving electrons and holes the same relaxation time. r²SCAN usually makes a gap too narrow. HSE06 gives these bands a gap of 1.34 eV.", "The bands have a gap of 0.92 eV, against a gap of 0.97 eV without spin–orbit coupling.", "Within 0.3 eV of their bottom, the conduction bands have minima at Γ (one valley).", "The undoped values hang on the gap, and the coefficient above all on the assumption that electrons and holes have the same relaxation time. At 600 and 900 K the two sets disagree even in its sign, so the bands alone don't settle it. At 600 K they hold only for a perfect crystal, since a real one's defects can outnumber so few carriers. At 300 K the gap is too wide for the sums to give them.", "The highest power factor is sought among the dopings of 10¹⁷ to 10²¹ per cm³ that give the coefficient the carriers' own sign, and leave the Fermi level within 0.5 eV of the gap. At 300, 600 and 900 K it is still rising at one of those limits. At 300 K its coefficient is under 100 μV/K in size, so the carriers' own conduction of heat would leave a poor thermoelectric.", "The remaining notes are on the crystal's structure and ground state.", "Without spin–orbit coupling, a narrow gap in r²SCAN of a compound of Sb, Te, Hg or Tl can be too wide as well as too narrow."]}, "run_times": {"this_property": ["r²SCAN+SOC single point with band energies, 4 runs (12 atoms, 72 k-points): from 12 s (bands at 20 k-points) to 1.9 min (bands at 129 k-points) on 16 vCPUs, summing to 3.9 min.", "BoltzTraP2, band interpolation and Boltzmann transport (12 atoms, 13 bands, 286 irreducible k-points): 4 s on 4 vCPUs (Intel Xeon).", "BoltzTraP2, band interpolation and search for valleys (12 atoms, 13 bands, 286 irreducible k-points): 3 s on 4 vCPUs (Intel Xeon).", "Together these used 62 vCPU-minutes."]}}